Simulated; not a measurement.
{"material": "Sn(100) on Sc-ended ScB₂(0001) (aluminium diboride structure)", "family": "metal films on borides", "design": {"metal": "Sn(100)", "substrate": "ScB2(0001):Sc"}, "interface": "Sn(100) on Sc-ended ScB₂(0001) (aluminium diboride structure)", "metal_structure": "β-tin", "model": "A clean film on a clean face, at 0 K. It is strained to a common cell with at least six of its atoms to a layer, and never to a smaller one or a multiple of that, even where the two lattices match, so it usually meets the face at many different sites. The work of adhesion is the work to part them, or twice the metal's surface energy if that is less. The contact angle follows from it by the Young–Dupré equation.", "method": "r²SCAN+rVV10 with PAW at 450 eV, in the DFT code. The learned potential PET-MAD searched for the face's reconstruction and the film's placing, and DFT relaxed the lowest that it found, with the ceramic's lower half held and the film's outer layers rigid. There is no dipole correction. Each material's crystal and surface energy, and an insulator's band edges, were calculated once beforehand, and aren't among this design's timed runs.", "check_against_measurements": {"summary": "The work of adhesion was compared with published wetting, mostly read at second hand (Samsonov 1973, Passerone 2006 and 2007, and others). Nearly all is of liquid drops, whose works were divided by 0.78, the median ratio of the liquids' measured tensions to the calculated surface energies. On 18 pairs, changes were 1.21 J/m² off, against 1.36 for predicting none. All 18 were calculated to wet fully, though 13 were measured at over 90°, perhaps on oxidised faces. Each value is then twice the metal's surface energy, whatever the substrate. With one disputed pair, Cu on TiB₂, the method is no better than predicting no change. The height is unchecked. Those pairs are all on TiB₂, ZrB₂ and HfB₂, so the other borides are unchecked, as are films of Sb, Bi and compounds.", "properties": {"work of adhesion": {"bar": "missed, with an error in a change of 1.21 J/m² where at most 0.45 was allowed, and 55% of signs right where 80% were needed", "least_change_taken_as_resolved": "1.3 J/m²"}}}, "warnings": ["This face's ending names its highest atoms, or an ionic crystal's highest cation, which needn't make up its whole outer plane."], "work_of_adhesion_J_per_m2": 1.19, "work_to_part_J_per_m2": 2.57, "work_to_part_before_sides_relax_J_per_m2": 2.72, "work_to_part_by_PET_MAD_J_per_m2": 2.39, "contact_angle_degrees": 0, "metal_surface_energy_J_per_m2": 0.59, "ceramic_surface_energy_mean_of_both_faces_J_per_m2": 3.67, "first_layer_above_highest_ceramic_atom_angstrom": 2.51, "first_layer_to_nearest_ceramic_atom": {"Sn–B": {"least_angstrom": 4.25, "mean_angstrom": 4.28}, "Sn–Sc": {"least_angstrom": 2.86, "mean_angstrom": 2.92}}, "in_the_top_angstrom_of_a_cell_of_the_bare_face": "1 Sc", "area_angstrom2": 111.0, "film_principal_strains": [0.0357, -0.0354], "angle_as_laid_between_film_shortest_in_plane_bond_and_face_shortest_repeat_degrees": 2.2, "k_mesh": [3, 3, 1], "crystals": ["ScB₂ is indexed in P6/mmm, with a = 3.139 Å, c = 3.518 Å, as DFT relaxed it. It started from the Crystallography Open Database's entry 1510831, which PET-MAD relaxed first."], "structure_relaxed_by_PET_MAD": {"cell_angstrom": [[-10.988, 2.719, 0.0], [3.139, -10.875, 0.0], [0.0, 0.0, 31.097]], "elements": ["B", "B", "B", "B", "B", "B", "B", "B", "B", "B", "B", "B", "B", "B", "B", "B", "B", "B", "B", "B", "B", "B", "B", "B", "B", "B", "Sc", "Sc", "Sc", "Sc", "Sc", "Sc", "Sc", "Sc", "Sc", "Sc", "Sc", "Sc", "Sc", "B", "B", "B", "B", "B", "B", "B", "B", "B", "B", "B", "B", "B", "B", "B", "B", "B", "B", "B", "B", "B", "B", "B", "B", "B", "B", "Sc", "Sc", "Sc", "Sc", "Sc", "Sc", "Sc", "Sc", "Sc", "Sc", "Sc", "Sc", "Sc", "B", "B", "B", "B", "B", "B", "B", "B", "B", "B", "B", "B", "B", "B", "B", "B", "B", "B", "B", "B", "B", "B", "B", "B", "B", "B", "Sc", "Sc", "Sc", "Sc", "Sc", "Sc", "Sc", "Sc", "Sc", "Sc", "Sc", "Sc", "Sc", "Sn", "Sn", "Sn", "Sn", "Sn", "Sn", "Sn", "Sn", "Sn", "Sn", "Sn", "Sn", "Sn", "Sn", "Sn", "Sn", "Sn", "Sn", "Sn", "Sn", "Sn", "Sn", "Sn", "Sn", "Sn", "Sn", "Sn", "Sn", "Sn", "Sn", "Sn", "Sn", "Sn", "Sn", "Sn", "Sn", "Sn", "Sn", "Sn", "Sn", "Sn", "Sn", "Sn", "Sn", "Sn", "Sn", "Sn", "Sn"], "positions_angstrom": [[-4.713, -6.345, 5.5], [-6.283, -3.626, 5.5], [-7.852, -0.907, 5.5], [-9.422, 1.812, 5.5], [-1.574, -6.345, 5.5], [-3.143, -3.626, 5.5], [-4.713, -0.907, 5.5], [-3.143, -9.064, 5.5], [1.566, -6.345, 5.5], [-0.004, -3.626, 5.5], [-1.574, -0.907, 5.5], [-0.004, -9.064, 5.5], [-7.852, -6.345, 5.5], [-3.14, -7.254, 5.5], [-4.71, -4.535, 5.5], [-6.279, -1.816, 5.5], [-7.849, 0.903, 5.5], [-0.0, -7.254, 5.5], [-1.57, -4.535, 5.5], [-3.14, -1.816, 5.5], [-4.71, 0.903, 5.5], [-7.849, -4.535, 5.5], [-9.419, -1.816, 5.5], [-0.0, -1.816, 5.5], [1.569, -9.973, 5.5], [-6.279, -7.254, 5.5], [-4.711, -8.158, 7.097], [-6.28, -5.439, 7.097], [-7.85, -2.72, 7.097], [-9.42, -0.002, 7.097], [-1.571, -8.158, 7.097], [-3.141, -5.439, 7.097], [-4.711, -2.72, 7.097], [-6.28, -0.002, 7.097], [1.568, -8.158, 7.097], [-0.002, -5.439, 7.097], [-1.571, -2.72, 7.097], [-3.141, -0.002, 7.097], [-0.002, -0.002, 7.097], [-4.709, -6.344, 8.917], [-6.279, -3.625, 8.917], [-7.849, -0.906, 8.917], [-9.418, 1.812, 8.917], [-1.57, -6.344, 8.917], [-3.139, -3.625, 8.917], [-4.709, -0.906, 8.917], [-3.139, -9.063, 8.917], [1.57, -6.344, 8.917], [-0.0, -3.625, 8.917], [-1.57, -0.906, 8.917], [-0.0, -9.063, 8.917], [-7.849, -6.344, 8.917], [-3.139, -7.25, 8.917], [-4.709, -4.531, 8.917], [-6.279, -1.812, 8.917], [-7.849, 0.906, 8.917], [-0.0, -7.25, 8.917], [-1.57, -4.531, 8.917], [-3.139, -1.812, 8.917], [-4.709, 0.906, 8.917], [-7.849, -4.531, 8.917], [-9.418, -1.812, 8.917], [-0.0, -1.812, 8.917], [1.57, -9.969, 8.917], [-6.279, -7.25, 8.917], [-4.71, -8.154, 10.674], [-6.284, -5.441, 10.673], [-7.847, -2.721, 10.674], [-9.411, 0.003, 10.674], [-1.573, -8.147, 10.673], [-3.14, -5.433, 10.671], [-4.709, -2.72, 10.669], [-6.278, 0.002, 10.672], [1.563, -8.153, 10.675], [0.003, -5.429, 10.674], [-1.566, -2.713, 10.67], [-3.144, 0.005, 10.67], [-0.003, 0.002, 10.673], [-4.718, -6.35, 12.471], [-6.27, -3.652, 12.466], [-7.827, -0.918, 12.474], [-9.411, 1.81, 12.474], [-1.571, -6.318, 12.472], [-3.131, -3.622, 12.455], [-4.71, -0.914, 12.456], [-3.141, -9.053, 12.472], [1.569, -6.342, 12.478], [0.018, -3.602, 12.47], [-1.576, -0.899, 12.458], [-0.029, -9.056, 12.468], [-7.872, -6.356, 12.474], [-3.146, -7.237, 12.464], [-4.714, -4.545, 12.461], [-6.261, -1.829, 12.465], [-7.833, 0.907, 12.465], [-0.014, -7.226, 12.471], [-1.564, -4.509, 12.465], [-3.138, -1.812, 12.46], [-4.717, 0.917, 12.461], [-7.861, -4.554, 12.472], [-9.391, -1.81, 12.473], [0.014, -1.809, 12.463], [1.548, -9.975, 12.466], [-6.287, -7.263, 12.466], [-4.708, -8.154, 14.205], [-6.322, -5.505, 14.189], [-7.773, -2.793, 14.158], [-9.335, 0.001, 14.191], [-1.608, -8.08, 14.19], [-3.153, -5.407, 14.17], [-4.668, -2.761, 14.179], [-6.246, -0.002, 14.17], [1.466, -8.174, 14.159], [0.028, -5.332, 14.164], [-1.551, -2.659, 14.182], [-3.194, -0.011, 14.182], [3.121, -10.896, 14.181], [-10.825, 0.109, 16.714], [-16.24, 1.385, 16.666], [-11.245, -3.865, 16.734], [-5.487, -4.283, 16.704], [-11.958, -6.714, 16.708], [-6.424, -7.627, 16.707], [-13.475, -1.186, 16.667], [-8.721, -1.926, 16.712], [-14.351, -4.213, 16.699], [-8.307, -5.113, 16.734], [-15.301, -7.214, 16.697], [-9.5, -8.35, 16.692], [-12.901, 2.077, 19.635], [-7.401, 0.749, 19.643], [-13.59, -1.123, 19.627], [-8.209, -2.39, 19.627], [-14.381, -4.31, 19.648], [-8.835, -5.603, 19.647], [-10.463, 0.26, 19.677], [-15.954, 1.532, 19.621], [-11.211, -3.072, 19.649], [-16.627, -1.563, 19.669], [-11.923, -6.248, 19.66], [-6.423, -7.479, 19.66], [-10.548, -0.416, 22.663], [-16.042, 0.943, 22.663], [-11.332, -3.588, 22.663], [-5.838, -4.948, 22.663], [-12.117, -6.76, 22.663], [-6.623, -8.12, 22.663], [-13.491, -0.53, 22.663], [-7.997, -1.889, 22.663], [-14.276, -3.702, 22.663], [-8.782, -5.061, 22.663], [-15.06, -6.874, 22.663], [-9.566, -8.233, 22.663], [-12.902, 1.849, 25.597], [-7.408, 0.49, 25.597], [-13.687, -1.323, 25.597], [-8.193, -2.682, 25.597], [-14.472, -4.495, 25.597], [-8.978, -5.854, 25.597], [-10.352, 0.376, 25.597], [-15.845, 1.736, 25.597], [-11.136, -2.795, 25.597], [-16.63, -1.436, 25.597], [-11.921, -5.967, 25.597], [-6.427, -7.327, 25.597]]}, "structure_relaxed_by_DFT": {"cell_angstrom": [[-10.988, 2.719, 0.0], [3.139, -10.875, 0.0], [0.0, 0.0, 31.097]], "elements": ["B", "B", "B", "B", "B", "B", "B", "B", "B", "B", "B", "B", "B", "B", "B", "B", "B", "B", "B", "B", "B", "B", "B", "B", "B", "B", "Sc", "Sc", "Sc", "Sc", "Sc", "Sc", "Sc", "Sc", "Sc", "Sc", "Sc", "Sc", "Sc", "B", "B", "B", "B", "B", "B", "B", "B", "B", "B", "B", "B", "B", "B", "B", "B", "B", "B", "B", "B", "B", "B", "B", "B", "B", "B", "Sc", "Sc", "Sc", "Sc", "Sc", "Sc", "Sc", "Sc", "Sc", "Sc", "Sc", "Sc", "Sc", "B", "B", "B", "B", "B", "B", "B", "B", "B", "B", "B", "B", "B", "B", "B", "B", "B", "B", "B", "B", "B", "B", "B", "B", "B", "B", "Sc", "Sc", "Sc", "Sc", "Sc", "Sc", "Sc", "Sc", "Sc", "Sc", "Sc", "Sc", "Sc", "Sn", "Sn", "Sn", "Sn", "Sn", "Sn", "Sn", "Sn", "Sn", "Sn", "Sn", "Sn", "Sn", "Sn", "Sn", "Sn", "Sn", "Sn", "Sn", "Sn", "Sn", "Sn", "Sn", "Sn", "Sn", "Sn", "Sn", "Sn", "Sn", "Sn", "Sn", "Sn", "Sn", "Sn", "Sn", "Sn", "Sn", "Sn", "Sn", "Sn", "Sn", "Sn", "Sn", "Sn", "Sn", "Sn", "Sn", "Sn"], "positions_angstrom": [[-4.713, -6.345, 5.5], [-6.283, -3.626, 5.5], [-7.852, -0.907, 5.5], [-9.422, 1.812, 5.5], [-1.574, -6.345, 5.5], [-3.143, -3.626, 5.5], [-4.713, -0.907, 5.5], [-3.143, -9.064, 5.5], [1.566, -6.345, 5.5], [-0.004, -3.626, 5.5], [-1.574, -0.907, 5.5], [-0.004, -9.064, 5.5], [-7.852, -6.345, 5.5], [-3.14, -7.254, 5.5], [-4.71, -4.535, 5.5], [-6.279, -1.816, 5.5], [-7.849, 0.903, 5.5], [-0.0, -7.254, 5.5], [-1.57, -4.535, 5.5], [-3.14, -1.816, 5.5], [-4.71, 0.903, 5.5], [-7.849, -4.535, 5.5], [-9.419, -1.816, 5.5], [-0.0, -1.816, 5.5], [1.569, -9.973, 5.5], [-6.279, -7.254, 5.5], [-4.711, -8.158, 7.097], [-6.28, -5.439, 7.097], [-7.85, -2.72, 7.097], [-9.42, -0.002, 7.097], [-1.571, -8.158, 7.097], [-3.141, -5.439, 7.097], [-4.711, -2.72, 7.097], [-6.28, -0.002, 7.097], [1.568, -8.158, 7.097], [-0.002, -5.439, 7.097], [-1.571, -2.72, 7.097], [-3.141, -0.002, 7.097], [-0.002, -0.002, 7.097], [-4.709, -6.344, 8.917], [-6.279, -3.625, 8.917], [-7.849, -0.906, 8.917], [-9.418, 1.812, 8.917], [-1.57, -6.344, 8.917], [-3.139, -3.625, 8.917], [-4.709, -0.906, 8.917], [-3.139, -9.063, 8.917], [1.57, -6.344, 8.917], [0.0, -3.625, 8.917], [-1.57, -0.906, 8.917], [0.0, -9.063, 8.917], [-7.849, -6.344, 8.917], [-3.139, -7.25, 8.917], [-4.709, -4.531, 8.917], [-6.279, -1.812, 8.917], [-7.849, 0.906, 8.917], [0.0, -7.25, 8.917], [-1.57, -4.531, 8.917], [-3.139, -1.812, 8.917], [-4.709, 0.906, 8.917], [-7.849, -4.531, 8.917], [-9.418, -1.812, 8.917], [0.0, -1.812, 8.917], [1.57, -9.969, 8.917], [-6.279, -7.25, 8.917], [-4.71, -8.159, 10.661], [-6.28, -5.447, 10.657], [-7.845, -2.724, 10.657], [-9.412, 0.001, 10.658], [-1.576, -8.154, 10.658], [-3.141, -5.439, 10.657], [-4.707, -2.724, 10.655], [-6.278, -0.001, 10.658], [1.564, -8.16, 10.658], [0.0, -5.434, 10.658], [-1.568, -2.716, 10.655], [-3.144, -0.002, 10.657], [-0.001, -0.003, 10.658], [-4.714, -6.349, 12.454], [-6.269, -3.647, 12.442], [-7.829, -0.916, 12.447], [-9.415, 1.807, 12.454], [-1.574, -6.326, 12.447], [-3.137, -3.626, 12.434], [-4.709, -0.912, 12.434], [-3.139, -9.062, 12.456], [1.568, -6.348, 12.456], [0.01, -3.611, 12.442], [-1.574, -0.908, 12.434], [-0.02, -9.065, 12.444], [-7.865, -6.362, 12.448], [-3.147, -7.245, 12.444], [-4.709, -4.548, 12.439], [-6.268, -1.823, 12.45], [-7.838, 0.905, 12.444], [-0.013, -7.239, 12.445], [-1.569, -4.52, 12.449], [-3.14, -1.814, 12.449], [-4.722, 0.908, 12.444], [-7.857, -4.554, 12.444], [-9.4, -1.812, 12.444], [0.009, -1.808, 12.44], [1.556, -9.977, 12.451], [-6.284, -7.264, 12.444], [-4.71, -8.16, 14.157], [-6.319, -5.494, 14.132], [-7.794, -2.785, 14.097], [-9.355, -0.011, 14.13], [-1.595, -8.099, 14.13], [-3.148, -5.414, 14.142], [-4.683, -2.76, 14.121], [-6.254, -0.014, 14.147], [1.489, -8.18, 14.108], [0.024, -5.361, 14.101], [-1.553, -2.679, 14.127], [-3.184, -0.008, 14.131], [3.119, -10.9, 14.148], [-10.8, 0.139, 16.667], [-16.143, 1.36, 16.648], [-11.236, -3.842, 16.686], [-5.468, -4.324, 16.662], [-11.988, -6.698, 16.67], [-6.438, -7.617, 16.674], [-13.479, -1.125, 16.649], [-8.68, -1.912, 16.668], [-14.353, -4.204, 16.671], [-8.32, -5.071, 16.689], [-15.293, -7.194, 16.671], [-9.527, -8.371, 16.668], [-12.902, 2.034, 19.595], [-7.43, 0.686, 19.61], [-13.619, -1.161, 19.598], [-8.202, -2.447, 19.585], [-14.373, -4.365, 19.617], [-8.872, -5.648, 19.598], [-10.459, 0.258, 19.624], [-15.944, 1.567, 19.586], [-11.212, -3.035, 19.598], [-16.641, -1.54, 19.616], [-11.919, -6.221, 19.61], [-6.422, -7.45, 19.618], [-10.552, -0.409, 22.58], [-16.046, 0.951, 22.58], [-11.337, -3.581, 22.58], [-5.843, -4.94, 22.58], [-12.122, -6.752, 22.58], [-6.628, -8.112, 22.58], [-13.495, -0.522, 22.58], [-8.001, -1.881, 22.58], [-14.28, -3.694, 22.58], [-8.786, -5.053, 22.58], [-15.065, -6.866, 22.58], [-9.571, -8.225, 22.58], [-12.906, 1.857, 25.514], [-7.412, 0.498, 25.514], [-13.691, -1.315, 25.514], [-8.197, -2.674, 25.514], [-14.476, -4.487, 25.514], [-8.982, -5.846, 25.514], [-10.356, 0.384, 25.514], [-15.85, 1.744, 25.514], [-11.141, -2.788, 25.514], [-16.635, -1.428, 25.514], [-11.926, -5.96, 25.514], [-6.432, -7.319, 25.514]]}, "work_of_adhesion_is_capped": "The calculated work to part is larger than the metal's own work of cohesion, so the work of adhesion is the latter. The work to part is the interface's, and a margin of under about 0.1 J/m² doesn't settle which would break first.", "run_times": ["search of a film's placings with PET-MAD (165 atoms): 110 s on 16 vCPUs (AMD EPYC).", "r²SCAN+rVV10 relaxation of a slab, 5 runs (48 to 165 atoms): 50 to 349 s each on 16 vCPUs (AMD EPYC)."]}